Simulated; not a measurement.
{"formula": "C14H13N5OZn", "space_group": "P-1", "property": "electric field gradients and quadrupole couplings", "method": {"name": "r²SCAN+rVV10", "program": "dft", "known_error": "In our tests on 74 crystals, 83 quadrupole couplings of various elements lay typically 10% from the measured ones, and within 25% four times in five, though small ones can be far off."}, "notes": ["The gradients are for atoms at rest. Vzz is the tensor's principal value of largest size. A coupling is the size of eQVzz/h, for the isotope's tabulated quadrupole moment Q (Stone, IAEA, INDC(NDS)-0833, 2021). A site's number counts its element's sites in the structure's order.", "Our tests had no ²H, and no ¹⁴N in a molecule. Where water or a CH₃, NH₃ or NH₄ group turns, a measured coupling is an average, and can be far smaller.", "The remaining notes are on the crystal's structure and ground state.", "r²SCAN makes azides too stable beside N₂. So an azide can seem stable though the real one would release energy by giving off N₂.", "The gap in r²SCAN+rVV10 is typically 20 to 30% too narrow, by our tests."], "caution": "Some of these results are doubtful; see the notes after them.", "values": {"sites": {"Zn": {"Vzz_1e21_V_per_m2": 5.25, "asymmetry": 0.31, "isotope": "67Zn", "quadrupole_coupling_size_MHz": 15.5, "highest_NQR_line_MHz": 4.57}, "C1": {"Vzz_1e21_V_per_m2": 3.19, "asymmetry": 0.82}, "C2": {"Vzz_1e21_V_per_m2": 2.89, "asymmetry": 0.13}, "C3": {"Vzz_1e21_V_per_m2": 3.82, "asymmetry": 0.09}, "C4": {"Vzz_1e21_V_per_m2": 2.87, "asymmetry": 0.06}, "C5": {"Vzz_1e21_V_per_m2": 2.99, "asymmetry": 0.64}, "C6": {"Vzz_1e21_V_per_m2": 1.88, "asymmetry": 0.35}, "C7": {"Vzz_1e21_V_per_m2": 3.8, "asymmetry": 0.22}, "C8": {"Vzz_1e21_V_per_m2": 3.19, "asymmetry": 0.29}, "C9": {"Vzz_1e21_V_per_m2": 1.46, "asymmetry": 0.6}, "C10": {"Vzz_1e21_V_per_m2": 2.3, "asymmetry": 0.1}, "C11": {"Vzz_1e21_V_per_m2": -2.98, "asymmetry": 0.76}, "C12": {"Vzz_1e21_V_per_m2": 3.18, "asymmetry": 0.22}, "C13": {"Vzz_1e21_V_per_m2": 1.91, "asymmetry": 0.41}, "C14": {"Vzz_1e21_V_per_m2": 1.31, "asymmetry": 0.27}, "O": {"Vzz_1e21_V_per_m2": 13.5, "asymmetry": 0.95, "isotope": "17O", "quadrupole_coupling_size_MHz": 8.36, "highest_NQR_line_MHz": 2.23}, "N1": {"Vzz_1e21_V_per_m2": 6.39, "asymmetry": 0.27, "Vzz_axis": "towards a neighbouring N", "isotope": "14N", "quadrupole_coupling_size_MHz": 3.16, "highest_NQR_line_MHz": 2.58}, "N2": {"Vzz_1e21_V_per_m2": -7.39, "asymmetry": 0.14, "Vzz_axis": "at 59° to its shortest bond (to C)", "isotope": "14N", "quadrupole_coupling_size_MHz": 3.65, "highest_NQR_line_MHz": 2.87}, "N3": {"Vzz_1e21_V_per_m2": -0.93, "asymmetry": 0.06, "Vzz_axis": "towards a neighbouring N", "isotope": "14N", "quadrupole_coupling_size_MHz": 0.46, "highest_NQR_line_MHz": 0.351}, "N4": {"Vzz_1e21_V_per_m2": -2.24, "asymmetry": 0.68, "Vzz_axis": "at 89° to its shortest bond (to N)", "isotope": "14N", "quadrupole_coupling_size_MHz": 1.11, "highest_NQR_line_MHz": 1.02}, "N5": {"Vzz_1e21_V_per_m2": -6.38, "asymmetry": 0.26, "Vzz_axis": "at 52° to its shortest bond (to C)", "isotope": "14N", "quadrupole_coupling_size_MHz": 3.15, "highest_NQR_line_MHz": 2.57}, "H1": {"Vzz_1e21_V_per_m2": 2.78, "asymmetry": 0.06, "isotope": "2H", "quadrupole_coupling_size_MHz": 0.192, "highest_NQR_line_MHz": 0.147}, "H2": {"Vzz_1e21_V_per_m2": 2.71, "asymmetry": 0.06, "isotope": "2H", "quadrupole_coupling_size_MHz": 0.187, "highest_NQR_line_MHz": 0.143}, "H3": {"Vzz_1e21_V_per_m2": 2.84, "asymmetry": 0.04, "isotope": "2H", "quadrupole_coupling_size_MHz": 0.196, "highest_NQR_line_MHz": 0.149}, "H4": {"Vzz_1e21_V_per_m2": 2.91, "asymmetry": 0.05, "isotope": "2H", "quadrupole_coupling_size_MHz": 0.201, "highest_NQR_line_MHz": 0.153}, "H5": {"Vzz_1e21_V_per_m2": 2.58, "asymmetry": 0.05, "isotope": "2H", "quadrupole_coupling_size_MHz": 0.178, "highest_NQR_line_MHz": 0.136}, "H6": {"Vzz_1e21_V_per_m2": 2.89, "asymmetry": 0.07, "isotope": "2H", "quadrupole_coupling_size_MHz": 0.2, "highest_NQR_line_MHz": 0.154}, "H7": {"Vzz_1e21_V_per_m2": 2.62, "asymmetry": 0.08, "isotope": "2H", "quadrupole_coupling_size_MHz": 0.181, "highest_NQR_line_MHz": 0.139}, "H8": {"Vzz_1e21_V_per_m2": 2.82, "asymmetry": 0.08, "isotope": "2H", "quadrupole_coupling_size_MHz": 0.195, "highest_NQR_line_MHz": 0.15}, "H9": {"Vzz_1e21_V_per_m2": 2.76, "asymmetry": 0.03, "isotope": "2H", "quadrupole_coupling_size_MHz": 0.191, "highest_NQR_line_MHz": 0.145}, "H10": {"Vzz_1e21_V_per_m2": 2.76, "asymmetry": 0.03, "isotope": "2H", "quadrupole_coupling_size_MHz": 0.19, "highest_NQR_line_MHz": 0.144}, "H11": {"Vzz_1e21_V_per_m2": 2.88, "asymmetry": 0.05, "isotope": "2H", "quadrupole_coupling_size_MHz": 0.199, "highest_NQR_line_MHz": 0.152}, "H12": {"Vzz_1e21_V_per_m2": 2.92, "asymmetry": 0.07, "isotope": "2H", "quadrupole_coupling_size_MHz": 0.202, "highest_NQR_line_MHz": 0.155}, "H13": {"Vzz_1e21_V_per_m2": 2.79, "asymmetry": 0.04, "isotope": "2H", "quadrupole_coupling_size_MHz": 0.193, "highest_NQR_line_MHz": 0.146}}}, "structure": {"cell": {"a": 6.044, "b": 10.413, "c": 11.253, "alpha": 67.3, "beta": 87.41, "gamma": 79.67}, "sites": [["Zn", "2i", 0.2431, 0.0493, 0.0248], ["C", "2i", 0.0164, 0.9541, 0.7317], ["C", "2i", 0.0538, 0.3045, 0.2496], ["C", "2i", 0.0652, 0.773, 0.6476], ["C", "2i", 0.1022, 0.9043, 0.6385], ["C", "2i", 0.1331, 0.2477, 0.1589], ["C", "2i", 0.2738, 0.3252, 0.049], ["C", "2i", 0.3038, 0.3358, 0.8368], ["C", "2i", 0.307, 0.3853, 0.6077], ["C", "2i", 0.3401, 0.2843, 0.7344], ["C", "2i", 0.3462, 0.3489, 0.502], ["C", "2i", 0.4171, 0.1389, 0.7567], ["C", "2i", 0.4281, 0.2072, 0.5234], ["C", "2i", 0.4662, 0.1054, 0.6471], ["C", "2i", 0.4946, 0.679, 0.8977], ["O", "2i", 0.4421, 0.0379, 0.8726], ["N", "2i", 0.0946, 0.8701, 0.0876], ["N", "2i", 0.0986, 0.1207, 0.1692], ["N", "2i", 0.1592, 0.7454, 0.1348], ["N", "2i", 0.2109, 0.6239, 0.1796], ["N", "2i", 0.3012, 0.2578, 0.9569], ["H", "2i", 0.0388, 0.056, 0.7293], ["H", "2i", 0.0884, 0.407, 0.2389], ["H", "2i", 0.1278, 0.7325, 0.5746], ["H", "2i", 0.1941, 0.9682, 0.56], ["H", "2i", 0.1894, 0.4361, 0.0034], ["H", "2i", 0.2489, 0.4951, 0.5938], ["H", "2i", 0.2793, 0.4511, 0.8064], ["H", "2i", 0.3171, 0.4289, 0.4053], ["H", "2i", 0.3934, 0.6215, 0.9763], ["H", "2i", 0.4094, 0.7886, 0.8537], ["H", "2i", 0.4611, 0.1766, 0.4415], ["H", "2i", 0.4712, 1.0046, 0.3367], ["H", "2i", 0.4869, 0.3692, 0.1737]], "relaxed_in": "r²SCAN+rVV10", "starting_structure": "a measured one from the Crystallography Open Database"}, "ground_state": {"method": "r²SCAN+rVV10", "program": "dft", "energy_above_hull_meV_per_atom": 234, "magnetic_order": "none"}, "notes_on_the_results": {"notes": ["By Löwdin's projections, N1's p orbital along the axis of Vzz holds 1.18 electrons, and the two across it 1.45 each on average; N2's p orbital along the axis of Vzz holds 1.59 electrons, and the two across it 1.19 each on average; N5's p orbital along the axis of Vzz holds 1.56 electrons, and the two across it 1.22 each on average. These counts move charge from anions to cations, so they compare only between sites with like neighbours, and to about 0.03 electron. In our tests such counts followed large changes of a gradient, but not always those of about 10%.", "Where the asymmetry is near 1, Vzz's sign and axis say little.", "The remaining notes are on the crystal's structure and ground state.", "Its volume ends 5% smaller than in the measured structure from which it began. The calculation leaves out thermal and zero-point expansion."]}, "run_times": {"this_property": ["r²SCAN+rVV10 single point with electric field gradients (68 atoms, 60 k-points): 36 s on 16 vCPUs (AMD EPYC).", "r²SCAN+rVV10 single point (68 atoms, 60 k-points): 47 s on 16 vCPUs (AMD EPYC).", "Together these used 22 vCPU-minutes."]}}